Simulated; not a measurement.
{"property": "how strain changes a point defect's energies", "host": "bcc Ta", "formula": "Ta", "defect": "Cd on a site of Ta", "symbol": "Cd_Ta", "method": "Plane-wave PAW DFT, in a supercell of 128 sites with 6×6×6 k-points, Methfessel–Paxton smearing of 0.2 eV and the defect's own symmetry, at 0 K and without vibrations, dispersion or spin–orbit coupling. It started on that site and was rattled and relaxed, and no other site was searched. PBEsol relaxed the atoms to 0.005 eV/Å without strain, and to 0.01 at each strain of the series. r²SCAN and RPBE each moved the atoms again, without strain. Each method has its own lattice and elastic constants, and its cutoff's middle is 390 eV in PBEsol, 450 eV in r²SCAN and 390 eV in RPBE. Each relaxed cell was searched for lower electronic states of that symmetry. A strained one starts from the unstrained structure and magnetic order, so another form may come lower under strain. Dipoles come from the stress less the perfect supercell's, averaged over the defect's own symmetry.", "known_error": "On about 4×4×4 k-points the main method (PBEsol, or RPBE in Fe, Co and Ni) missed 63 measured volumes of solutes and vacancies in elemental metals by just over 25% of their mean size on average, with every clear sign right, which narrowly fails a mark that was set beforehand. It was worst in iron and for both vacancies that were checked, whose contractions came out about twice the measured ones. No compound was checked. The series' departures from straight lines depend on the k-mesh, and are unsure.", "definitions": "Strain and stress are positive in tension. The conventional cell's a lies along x and its b in the plane of x and y, and tensors are listed as xx, yy, zz, yz, xz and xy. The elastic dipole is minus the formation energy's slope in the strain, with the atoms' chemical potentials fixed. The relaxation volume is that energy's slope in the pressure, where 1 Å³ is 6.24 meV/GPa. It's the crystal's change of volume at a fixed number of sites. An atom's listed neighbours are only its nearest, and may leave out bonds that are over about a tenth longer. Under biaxial strain the crystal is a film on the named plane with a free face, and under uniaxial stress a bar along the named direction with free sides, both by linear elasticity.", "notes": [], "host_crystal": {"space_group": "Im-3m", "a_b_c_Å": {"PBEsol": [3.281, 3.281, 3.281], "r²SCAN": [3.304, 3.304, 3.304], "RPBE": [3.339, 3.339, 3.339]}, "volume_per_atom_Å3": {"PBEsol": 17.65, "r²SCAN": 18.04, "RPBE": 18.61}, "bulk_modulus_GPa": {"PBEsol": 206, "r²SCAN": 201, "RPBE": 186}, "elastic_constants_in_PBEsol_GPa": {"C11": 286, "C12": 166, "C44": 77}}, "structure_in_PBEsol": {"point_group_within_0.04_Å": "m-3m", "in_words": "One Cd has 8 Ta at 2.92 Å, and lies on a site of Ta, which in the perfect crystal has 8 neighbours at a mean 2.84 Å.", "nearest_atoms_Å": ["Cd 0.00 0.00 0.00", "Ta 1.68 1.68 -1.68", "Ta -1.68 -1.68 1.68", "Ta -1.68 -1.68 -1.68", "Ta -1.68 1.68 -1.68", "Ta 1.68 1.68 1.68", "Ta 1.68 -1.68 -1.68", "Ta 1.68 -1.68 1.68", "Ta -1.68 1.68 1.68"]}, "Bader_charges_and_volumes_in_PBEsol": "Cd -0.67 e and 19.1 Å³", "elastic_dipole_eV": {"PBEsol": [2.0, 2.0, 2.0, 0.0, 0.0, 0.0], "r²SCAN": [2.1, 2.1, 2.1, 0.0, 0.0, 0.0], "RPBE": [2.6, 2.6, 2.6, 0.0, 0.0, 0.0]}, "relaxation_volume_Å3": {"PBEsol": 1.6, "r²SCAN": 1.7, "RPBE": 2.3}, "slopes_of_the_formation_energy": {"meV_per_%_of_biaxial_strain": {"(1 1 0)": {"PBEsol": -20, "r²SCAN": -20, "RPBE": -26}}, "meV_per_%_of_strain_under_uniaxial_stress": {"[1 0 0]": {"PBEsol": -5, "r²SCAN": -5, "RPBE": -6}}}, "agreement_of_the_methods": "Each of the defect's volumes and slopes has 3 methods. Of the 2 that aren't close to zero, they agree on every sign, and their range is a median 28% of the largest size.", "series_in_PBEsol": {"hydrostatic_pressure": {"volume_change_%": [-1.5, 0.0, 1.5], "pressure_GPa": [3.18, 0.0, -3.0], "defect": {"change_in_formation_energy_meV": [29, 0, -32], "mean_distance_from_Cd_to_its_8_nearest_Ta_Å": [2.898, 2.917, 2.937]}}, "biaxial_strain_on_(1 1 0)": {"strain_%": [-2.0, -1.0, 0.0, 1.0, 2.0], "stress_GPa": [-6.45, -3.11, 0.0, 2.81, 5.25], "volume_change_per_unit_strain": 0.96, "defect": {"change_in_formation_energy_meV": [31, 18, 0, -21, -43], "mean_distance_from_Cd_to_its_8_nearest_Ta_Å": [2.891, 2.905, 2.917, 2.929, 2.941]}}, "uniaxial_stress_along_[1 0 0]": {"strain_%": [-1.0, 0.0, 1.0], "stress_GPa": [-1.66, 0.0, 1.61], "volume_change_per_unit_strain": 0.26, "defect": {"change_in_formation_energy_meV": [4, 0, -7], "mean_distance_from_Cd_to_its_8_nearest_Ta_Å": [2.914, 2.917, 2.921]}}}, "run_times": ["PBEsol relaxation, in the DFT code (128 atoms): 142 s on 32 vCPUs (Intel Xeon).", "PBEsol relaxation and search for lower states of the perfect supercell, in the DFT code (128 atoms): 123 s on 32 vCPUs (AMD EPYC).", "PBEsol relaxation and search for lower states, in the DFT code (128 atoms): 1,285 s on 32 vCPUs (AMD EPYC).", "PBEsol relaxations and searches for lower states under strain of the perfect supercell, in the DFT code, 3 runs (128 atoms): 315 to 1,614 s each on 32 vCPUs (AMD EPYC).", "PBEsol relaxations and searches for lower states under strain, in the DFT code, 3 runs (128 atoms): 1,003 to 3,315 s each on 32 vCPUs (Intel Xeon).", "r²SCAN relaxation and search for lower states of the perfect supercell, in the DFT code (128 atoms): 304 s on 32 vCPUs (AMD EPYC).", "r²SCAN relaxation and search for lower states, in the DFT code (128 atoms): 1,884 s on 32 vCPUs (AMD EPYC).", "RPBE relaxation and search for lower states of the perfect supercell, in the DFT code (128 atoms): 116 s on 32 vCPUs (AMD EPYC).", "RPBE relaxation and search for lower states, in the DFT code (128 atoms): 727 s on 32 vCPUs (Intel Xeon)."]}